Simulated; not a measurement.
{"formula": "LiTaO3", "space_group": "R3c", "property": "point defect", "of": {"defect": "interstitial H"}, "method": {"name": "HSE06 supercell at one k-point, with the atoms relaxed from where r²SCAN left them after a search in PBEsol, and corrected for its size, with r²SCAN's changes of energy in a larger supercell of 190 atoms", "program": "VASP 6.6.1, with our DFT code for the band gap and the permittivities, and pydefect 0.10.1 for the correction", "known_error": "Hydrogen's levels were 0.09 eV from measured ones on average in eight semiconductors, though in wide gaps it came out deep where a shallow state is also seen; those tests had no larger supercell and no relaxation in the hybrid."}, "notes": ["Charges from +1 to −1 were calculated, in a supercell of 80 atoms whose images lie 10.3 Å apart. There, at one mean-value k-point, away from Γ, VASP relaxed 15 defect structures with PBEsol, and then, with r²SCAN, the best at each charge that the defect held. A relaxation stops, often at its first step in the second functional, once it is predicted to gain under 4 meV more in the first or 8 meV in the second, and that gain is counted. One that runs out of steps may have up to 50 meV left. The size correction (after Kumagai and Oba) uses a static permittivity of 33 to 39 by axis.", "Only its likeliest places were calculated, so a lower one may have been missed. Only the nearest neighbours are listed, so longer bonds may be left out.", "In such a compound of Ta, HSE06's gap may be too wide as well as too narrow, and the levels' depths err with it.", "The remaining notes are on the crystal's structure and ground state.", "In a wide-gap oxide of Ti, V, Nb, Ta, Mo or W, the gap in r²SCAN is typically 0 to 15% below the measured edge of absorption, by our tests.", "With spin–orbit coupling a gap in r²SCAN is usually too narrow, so it needn't be nearer the real one than the gap without."], "caution": "The crystal's structure or ground state is in some doubt; see the notes after the results.", "values": {"host_band_gap_eV": 5.41, "stable_charges": [1, -1], "transition_levels": [{"charges": "+1/-1", "above_valence_band_eV": 4.69, "below_conduction_band_eV": 0.72}]}, "structure": {"cell": {"a": 5.136, "c": 13.8}, "sites": [["Li", "6a", 0, 0, 0], ["Ta", "6a", 0, 0, 0.2168], ["O", "18b", 0.0471, 0.3437, 0.2856]], "relaxed_in": "r²SCAN", "starting_structure": "a measured one from the Crystallography Open Database"}, "ground_state": {"method": "r²SCAN", "program": "our DFT code", "energy_above_hull_meV_per_atom": 0, "magnetic_order": "none"}, "notes_on_the_results": {"notes": ["VASP then relaxed the perfect cell and four of the defect's structures in HSE06, on the same lattice. The perfect cell's atoms moved by up to 0.02 Å, which gained 0.08 eV, and the defect's structures were given the same moves beforehand. The valence-band top is the perfect cell's highest level, moved by r²SCAN's step from its k-point to the true top. The gap of 5.41 eV is HSE06's by our DFT code on r²SCAN's structure, plus the 0.02 eV by which relaxing widened it at the cell's k-point. These values leave out spin–orbit coupling, which narrows the ground state's gap by 0.13 eV.", "With r²SCAN, VASP also relaxed the states that are stable or nearly so in a larger supercell, of 190 atoms whose images lie 13.7 Å apart, and corrected them likewise. That changed their energies by +0.02 eV at +1, −0.01 eV at 0 and −0.01 eV at −1. HSE06 wasn't run in that cell, and its energies at those charges are given the same changes.", "As the Fermi level rises through the gap, the defect's charge goes from +1 to −1. (+1/−1) lies 4.69 eV above the valence-band top and 0.72 eV below the conduction-band bottom. It takes more than one electron at once (negative U), and there the charge 0 lies 0.30 eV higher.", "Counting from the valence-band top, the study from r²SCAN's energies, in HSE06's gap of 5.39 eV on r²SCAN's structure, has (+1/−1) at 4.58 eV.", "At a charge of +1, it has 1 O at 1.00 Å, and one Li atom has moved 1.0 Å away from it. At a charge of −1, it has 1 Ta at 1.71 Å and 1 Li at 1.89 Å.", "The defect's own relaxation in HSE06 gained 0.02 eV at +1, 0.12 eV at 0 and 0.01 eV at −1.", "From H₂ gas at 1000 K and 1 bar, whatever else that would form, H⁺ costs −2.64 eV with the Fermi level at the valence-band top.", "The following capture's numbers are only for information, and aren't settled, since one of its two states isn't counted as stable. At a charge of −1 the defect can capture a hole from the valence-band top, which frees 4.39 eV. The atoms then rearrange, by 7.1 amu^½ Å in mass-weighted distance, and give 2.95 eV to phonons, so the emission peaks at 1.43 eV. Of that relaxation, 0.40 eV is the correction for the cell's size, mostly for the ions' polarisation beyond it. The motion and its forces are only those within the cell. An atom moves by 1.5 Å or more, so that distance is too long if a like site lies nearer. By the forces that set off that motion, the phonons' mean energy is 69 meV, and so the Huang–Rhys factor is 43. That makes the band 1.06 eV wide at half its height in the cold, and 1.14 eV at 300 K. The two states' parabolas cross 0.17 eV up, which is the classical barrier to capture without light. Any error in HSE06's gap passes into these energies. This capture is at the level (0/−1), 4.39 eV above the valence-band top and 1.02 eV below the conduction-band bottom. That isn't among the levels above, since the state at a charge of 0 misses being stable by 0.30 eV where it comes nearest. In that state, with one unpaired electron and 83% of the atoms' spin on eight Ta, it has 1 O at 0.99 Å, and one Li atom has moved 1.0 Å away from it.", "The remaining notes are on the crystal's structure and ground state.", "Learned potentials relaxed some other structures of this formula and put them higher, and DFT didn't calculate them, so one may still be lower."]}, "run_times": {"this_property": ["Our DFT code, r²SCAN single point (10 atoms, 108 k-points): 4 s on 4 vCPUs (Intel Xeon 6975P-C).", "Our DFT code, HSE06 single point with band energies (10 atoms, 4×4×4 k-mesh, bands at 3 k-points): 14 s on 16 vCPUs (Intel Xeon).", "Our DFT code, r²SCAN single point with band energies (10 atoms, 6×6×6 k-mesh, bands at 4 k-points): 6 s on 4 vCPUs (AMD EPYC 9R45).", "Our DFT code, r²SCAN DFPT Γ-point phonons, permittivity and Born charges with their ground state (10 atoms, 108 k-points, 108-point k-mesh for the density and further k-points of its own for the field's response): 42 s on 4 vCPUs (Intel Xeon Platinum 8259CL).", "pydefect, finite-size charge corrections, 25 runs: 2 to 4 s each on 4 vCPUs, summing to 55 s.", "Its runs, timed or not, include those on the perfect crystal, and the semilocal search for the defect's structures."]}}